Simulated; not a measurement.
{"material": "amorphous Al₀.₉Zr₀.₁O₁.₁₃N₀.₂₈ on GaN", "family": "amorphous insulators on GaN and silicon carbide", "design": {"channel": "GaN", "host": "Al", "guest": "Zr", "share": 0.1, "nitrogen": 0.2}, "what": "one periodic stack of amorphous Al₀.₉Zr₀.₁O₁.₁₃N₀.₂₈ and GaN(0001), with two interfaces", "formula": "Al49Ga120Zr5H18N137O67", "method": "Quenched from the melt with the learned potential PET-MAD, and partly relaxed in r²SCAN with the channel's inner planes held. The barriers use this stack's line-up, HSE06 edges for the channel, and dielectric-dependent PBE0 edges for the vibrating glass. The channel is two mirrored halves, whose backs are capped with hydrogen and face each other across a gap.", "check_against_measurements": {"summary": "Barriers for holes were compared with 18 photoemission values from three groups, mostly of simple oxides on GaN. A change of insulator within one group's values was 0.63 eV off, against 1.03 eV for predicting no change, but among the metal oxides alone it was hardly better than predicting no change. Barriers for electrons failed the same check (1.6 eV off, no better than no change), and oxynitrides, the interface's own dipole and the other properties are unchecked.", "properties": {"barrier for holes": {"bar": "missed, with an error in a change of 0.63 eV, where 0.5 was allowed and predicting no change gives 1.03", "least_change_taken_as_resolved": "0.65 eV"}}, "failed": {"barrier for electrons": "an error in a change of 1.63 eV, against a bar of 0.50 and 1.60 for predicting no change"}}, "known_limit": "Against 12 measured cases on GaN and SiC, ten of this method's conduction edges were within about 0.8 eV, as often high as low. MgO's was about 3 eV too low, and that of an oxide of Al and Ti 1.5 eV too high. So a change in the barrier for electrons between insulators was no better than predicting none.", "caveats": ["By our own rule, a cell is partly crystallised if its cations' strongest Bragg peak is over half a perfect crystal's. Glassy ones have 0.15 to 0.4 of it, and some lie between.", "The hybrid's gaps of these glasses can miss those of real films by about 2 eV either way. Silica's is 9.9 eV against a measured 8.9 (Afanas'ev and Stesmans, 2000), and MgO's barriers on GaN are 2.3 eV for holes and 0.1 for electrons, against a measured 1.2 and 2.8 (Supardan and colleagues, 2019)."], "against_photoemission": "This very pair wasn't compared. In the check's Al₂O₃ on GaN, the insulator's conduction edge over the channel's valence edge is 0.13 eV above the median of 3 series of measurements (whose values span 0.8 eV), and the barrier for holes is within 0.1 eV of the median of 2 series of measurements (whose values span 0.8 eV). Nitrogen moves the valence edge, and this design may miss by another amount.", "quench_ps": 13.8, "partly_crystallised": false, "strongest_bragg_peak_of_the_cations": 0.228, "barriers_ev": {"electrons": 2.208, "holes": 0.481}, "r2scan_gap_at_one_k_point_ev": 1.106, "largest_force_left_ev_angstrom": 0.118, "structure_from_learned_potential": {"lattice_angstrom": [[9.567, 5.524, 0.0], [-9.567, 5.524, 0.0], [0.0, 0.0, 45.721]], "sites_fractional": [["Ga", 0.0034, 0.5033, 0.6153], ["Ga", 0.1671, 0.8356, 0.6127], ["Ga", 0.9985, 0.0038, 0.6136], ["Ga", 0.1732, 0.3392, 0.6131], ["Ga", 0.3328, 0.6748, 0.6119], ["Ga", 0.3281, 0.1692, 0.6125], ["Ga", 0.5018, 0.5038, 0.6115], ["Ga", 0.6652, 0.8361, 0.6119], ["Ga", 0.5031, 0.0044, 0.6144], ["Ga", 0.6574, 0.3299, 0.6159], ["Ga", 0.832, 0.6705, 0.6152], ["Ga", 0.8384, 0.1742, 0.6127], ["N", 0.1627, 0.6678, 0.5987], ["N", 0.3358, 0.0029, 0.5999], ["N", 0.16, 0.1688, 0.5983], ["N", 0.3354, 0.5067, 0.5985], ["N", 0.5023, 0.8394, 0.5989], ["N", 0.4996, 0.3354, 0.5984], ["N", 0.6693, 0.6725, 0.5991], ["N", 0.8311, 0.0028, 0.5999], ["N", 0.6696, 0.1717, 0.6006], ["N", 0.831, 0.4994, 0.6032], ["N", 0.9984, 0.8358, 0.6003], ["N", 0.0041, 0.3397, 0.5998], ["Ga", 0.1656, 0.6663, 0.5565], ["Ga", 0.334, 0.0004, 0.557], ["Ga", 0.1657, 0.167, 0.5563], ["Ga", 0.3333, 0.5004, 0.5563], ["Ga", 0.5003, 0.8343, 0.5563], ["Ga", 0.5003, 0.3333, 0.5565], ["Ga", 0.6673, 0.6674, 0.5565], ["Ga", 0.8335, 0.0005, 0.5567], ["Ga", 0.6668, 0.1676, 0.5573], ["Ga", 0.8329, 0.4995, 0.5583], ["Ga", 0.9996, 0.8335, 0.5572], ["Ga", 0.0012, 0.3348, 0.557], ["N", 0.0, 0.5, 0.5429], ["N", 0.1667, 0.8333, 0.5429], ["N", 0.0, 0.0, 0.5429], ["N", 0.1667, 0.3333, 0.5429], ["N", 0.3333, 0.6667, 0.5429], ["N", 0.3333, 0.1667, 0.5429], ["N", 0.5, 0.5, 0.5429], ["N", 0.6667, 0.8333, 0.5429], ["N", 0.5, 0.0, 0.5429], ["N", 0.6667, 0.3333, 0.5429], ["N", 0.8333, 0.6667, 0.5429], ["N", 0.8333, 0.1667, 0.5429], ["Ga", 0.0, 0.5, 0.5001], ["Ga", 0.1667, 0.8333, 0.5001], ["Ga", 0.0, 0.0, 0.5001], ["Ga", 0.1667, 0.3333, 0.5001], ["Ga", 0.3333, 0.6667, 0.5001], ["Ga", 0.3333, 0.1667, 0.5001], ["Ga", 0.5, 0.5, 0.5001], ["Ga", 0.6667, 0.8333, 0.5001], ["Ga", 0.5, 0.0, 0.5001], ["Ga", 0.6667, 0.3333, 0.5001], ["Ga", 0.8333, 0.6667, 0.5001], ["Ga", 0.8333, 0.1667, 0.5001], ["N", 0.1667, 0.6667, 0.4861], ["N", 0.3333, 1.0, 0.4861], ["N", 0.1667, 0.1667, 0.4861], ["N", 0.3333, 0.5, 0.4861], ["N", 0.5, 0.8333, 0.4861], ["N", 0.5, 0.3333, 0.4861], ["N", 0.6667, 0.6667, 0.4861], ["N", 0.8333, 1.0, 0.4861], ["N", 0.6667, 0.1667, 0.4861], ["N", 0.8333, 0.5, 0.4861], ["N", 0.0, 0.8333, 0.4861], ["N", 1.0, 0.3333, 0.4861], ["Ga", 0.1667, 0.6667, 0.4433], ["Ga", 0.3333, 1.0, 0.4433], ["Ga", 0.1667, 0.1667, 0.4433], ["Ga", 0.3333, 0.5, 0.4433], ["Ga", 0.5, 0.8333, 0.4433], ["Ga", 0.5, 0.3333, 0.4433], ["Ga", 0.6667, 0.6667, 0.4433], ["Ga", 0.8333, 1.0, 0.4433], ["Ga", 0.6667, 0.1667, 0.4433], ["Ga", 0.8333, 0.5, 0.4433], ["Ga", 0.0, 0.8333, 0.4433], ["Ga", 1.0, 0.3333, 0.4433], ["N", 0.0, 0.5, 0.4293], ["N", 0.1667, 0.8333, 0.4293], ["N", 0.0, 0.0, 0.4293], ["N", 0.1667, 0.3333, 0.4293], ["N", 0.3333, 0.6667, 0.4293], ["N", 0.3333, 0.1667, 0.4293], ["N", 0.5, 0.5, 0.4293], ["N", 0.6667, 0.8333, 0.4293], ["N", 0.5, 0.0, 0.4293], ["N", 0.6667, 0.3333, 0.4293], ["N", 0.8333, 0.6667, 0.4293], ["N", 0.8333, 0.1667, 0.4293], ["Ga", 0.0, 0.5, 0.3865], ["Ga", 0.1667, 0.8333, 0.3865], ["Ga", 0.0, 0.0, 0.3865], ["Ga", 0.1667, 0.3333, 0.3865], ["Ga", 0.3333, 0.6667, 0.3865], ["Ga", 0.3333, 0.1667, 0.3865], ["Ga", 0.5, 0.5, 0.3865], ["Ga", 0.6667, 0.8333, 0.3865], ["Ga", 0.5, 0.0, 0.3865], ["Ga", 0.6667, 0.3333, 0.3865], ["Ga", 0.8333, 0.6667, 0.3865], ["Ga", 0.8333, 0.1667, 0.3865], ["N", 0.1667, 0.6667, 0.3725], ["N", 0.3333, 1.0, 0.3725], ["N", 0.1667, 0.1667, 0.3725], ["N", 0.3333, 0.5, 0.3725], ["N", 0.5, 0.8333, 0.3725], ["N", 0.5, 0.3333, 0.3725], ["N", 0.6667, 0.6667, 0.3725], ["N", 0.8333, 1.0, 0.3725], ["N", 0.6667, 0.1667, 0.3725], ["N", 0.8333, 0.5, 0.3725], ["N", 0.0, 0.8333, 0.3725], ["N", 1.0, 0.3333, 0.3725], ["H", 0.3333, 1.0, 0.3501], ["H", 0.1667, 0.1667, 0.3501], ["H", 0.3333, 0.5, 0.3501], ["H", 0.5, 0.8333, 0.3501], ["H", 0.6667, 0.6667, 0.3501], ["H", 0.6667, 0.1667, 0.3501], ["H", 0.8333, 0.5, 0.3501], ["H", 0.0, 0.8333, 0.3501], ["H", 1.0, 0.3333, 0.3501], ["Ga", 0.0001, 0.4939, 0.0006], ["Ga", 0.1762, 0.8362, 0.9967], ["Ga", 0.0068, 0.9962, 0.998], ["Ga", 0.1718, 0.3323, 0.9972], ["Ga", 0.3388, 0.6643, 0.9984], ["Ga", 0.3409, 0.1683, 0.001], ["Ga", 0.5018, 0.5003, 0.0022], ["Ga", 0.6745, 0.829, 0.9999], ["Ga", 0.5091, 0.9972, 0.9997], ["Ga", 0.6673, 0.3286, 0.0029], ["Ga", 0.8385, 0.6555, 0.0018], ["Ga", 0.8409, 0.1672, 0.001], ["N", 0.1707, 0.6669, 0.0111], ["N", 0.3408, 0.9989, 0.0129], ["N", 0.1712, 0.1665, 0.0128], ["N", 0.3324, 0.4986, 0.0139], ["N", 0.5047, 0.8285, 0.0138], ["N", 0.5021, 0.3331, 0.0156], ["N", 0.6732, 0.6629, 0.0145], ["N", 0.8419, 0.9999, 0.014], ["N", 0.6711, 0.1626, 0.0144], ["N", 0.8357, 0.4926, 0.0161], ["N", 0.0068, 0.8274, 0.0135], ["N", 0.0077, 0.3313, 0.014], ["Ga", 0.1675, 0.6675, 0.0557], ["Ga", 0.334, 0.9994, 0.0564], ["Ga", 0.1666, 0.167, 0.056], ["Ga", 0.3321, 0.4996, 0.0566], ["Ga", 0.5005, 0.8323, 0.0565], ["Ga", 0.4998, 0.3332, 0.0577], ["Ga", 0.6677, 0.6666, 0.0572], ["Ga", 0.8349, 0.9999, 0.0565], ["Ga", 0.6671, 0.1656, 0.0572], ["Ga", 0.8338, 0.4995, 0.0579], ["Ga", 0.0015, 0.8331, 0.0564], ["Ga", 0.0015, 0.3329, 0.0567], ["N", 0.0, 0.5, 0.0708], ["N", 0.1667, 0.8333, 0.0708], ["N", 0.0, 0.0, 0.0708], ["N", 0.1667, 0.3333, 0.0708], ["N", 0.3333, 0.6667, 0.0708], ["N", 0.3333, 0.1667, 0.0708], ["N", 0.5, 0.5, 0.0708], ["N", 0.6667, 0.8333, 0.0708], ["N", 0.5, 0.0, 0.0708], ["N", 0.6667, 0.3333, 0.0708], ["N", 0.8333, 0.6667, 0.0708], ["N", 0.8333, 0.1667, 0.0708], ["Ga", 0.0, 0.5, 0.1136], ["Ga", 0.1667, 0.8333, 0.1136], ["Ga", 0.0, 0.0, 0.1136], ["Ga", 0.1667, 0.3333, 0.1136], ["Ga", 0.3333, 0.6667, 0.1136], ["Ga", 0.3333, 0.1667, 0.1136], ["Ga", 0.5, 0.5, 0.1136], ["Ga", 0.6667, 0.8333, 0.1136], ["Ga", 0.5, 0.0, 0.1136], ["Ga", 0.6667, 0.3333, 0.1136], ["Ga", 0.8333, 0.6667, 0.1136], ["Ga", 0.8333, 0.1667, 0.1136], ["N", 0.1667, 0.6667, 0.1276], ["N", 0.3333, 1.0, 0.1276], ["N", 0.1667, 0.1667, 0.1276], ["N", 0.3333, 0.5, 0.1276], ["N", 0.5, 0.8333, 0.1276], ["N", 0.5, 0.3333, 0.1276], ["N", 0.6667, 0.6667, 0.1276], ["N", 0.8333, 1.0, 0.1276], ["N", 0.6667, 0.1667, 0.1276], ["N", 0.8333, 0.5, 0.1276], ["N", 0.0, 0.8333, 0.1276], ["N", 1.0, 0.3333, 0.1276], ["Ga", 0.1667, 0.6667, 0.1704], ["Ga", 0.3333, 1.0, 0.1704], ["Ga", 0.1667, 0.1667, 0.1704], ["Ga", 0.3333, 0.5, 0.1704], ["Ga", 0.5, 0.8333, 0.1704], ["Ga", 0.5, 0.3333, 0.1704], ["Ga", 0.6667, 0.6667, 0.1704], ["Ga", 0.8333, 1.0, 0.1704], ["Ga", 0.6667, 0.1667, 0.1704], ["Ga", 0.8333, 0.5, 0.1704], ["Ga", 0.0, 0.8333, 0.1704], ["Ga", 1.0, 0.3333, 0.1704], ["N", 0.0, 0.5, 0.1844], ["N", 0.1667, 0.8333, 0.1844], ["N", 0.0, 0.0, 0.1844], ["N", 0.1667, 0.3333, 0.1844], ["N", 0.3333, 0.6667, 0.1844], ["N", 0.3333, 0.1667, 0.1844], ["N", 0.5, 0.5, 0.1844], ["N", 0.6667, 0.8333, 0.1844], ["N", 0.5, 0.0, 0.1844], ["N", 0.6667, 0.3333, 0.1844], ["N", 0.8333, 0.6667, 0.1844], ["N", 0.8333, 0.1667, 0.1844], ["Ga", 0.0, 0.5, 0.2272], ["Ga", 0.1667, 0.8333, 0.2272], ["Ga", 0.0, 0.0, 0.2272], ["Ga", 0.1667, 0.3333, 0.2272], ["Ga", 0.3333, 0.6667, 0.2272], ["Ga", 0.3333, 0.1667, 0.2272], ["Ga", 0.5, 0.5, 0.2272], ["Ga", 0.6667, 0.8333, 0.2272], ["Ga", 0.5, 0.0, 0.2272], ["Ga", 0.6667, 0.3333, 0.2272], ["Ga", 0.8333, 0.6667, 0.2272], ["Ga", 0.8333, 0.1667, 0.2272], ["N", 0.1667, 0.6667, 0.2412], ["N", 0.3333, 1.0, 0.2412], ["N", 0.1667, 0.1667, 0.2412], ["N", 0.3333, 0.5, 0.2412], ["N", 0.5, 0.8333, 0.2412], ["N", 0.5, 0.3333, 0.2412], ["N", 0.6667, 0.6667, 0.2412], ["N", 0.8333, 1.0, 0.2412], ["N", 0.6667, 0.1667, 0.2412], ["N", 0.8333, 0.5, 0.2412], ["N", 0.0, 0.8333, 0.2412], ["N", 1.0, 0.3333, 0.2412], ["H", 0.3333, 1.0, 0.2635], ["H", 0.1667, 0.1667, 0.2635], ["H", 0.3333, 0.5, 0.2635], ["H", 0.5, 0.8333, 0.2635], ["H", 0.6667, 0.6667, 0.2635], ["H", 0.6667, 0.1667, 0.2635], ["H", 0.8333, 0.5, 0.2635], ["H", 0.0, 0.8333, 0.2635], ["H", 1.0, 0.3333, 0.2635], ["Al", 0.2069, 0.0262, 0.9433], ["Al", 0.1786, 0.6837, 0.67], ["O", 0.801, 0.7803, 0.8999], ["Al", 0.5009, 0.347, 0.9456], ["Al", 0.3297, 0.9046, 0.72], ["O", 0.2425, 0.4661, 0.9053], ["O", 0.7851, 0.964, 0.7992], ["O", 0.9508, 0.4489, 0.9624], ["O", 0.8853, 0.5316, 0.7032], ["Al", 0.4386, 0.1093, 0.8357], ["N", 0.7071, 0.844, 0.9595], ["Zr", 0.4066, 0.6822, 0.7339], ["O", 0.5776, 0.7975, 0.8646], ["N", 0.4946, 0.8974, 0.7121], ["O", 0.109, 0.6857, 0.8088], ["Al", 0.3449, 0.1786, 0.7228], ["Al", 0.9155, 0.7943, 0.8683], ["O", 0.1144, 0.4705, 0.7931], ["Al", 0.2126, 0.4724, 0.8673], ["Al", 0.035, 0.613, 0.7284], ["Al", 0.7683, 0.7855, 0.7404], ["O", 0.9509, 0.4418, 0.7458], ["O", 0.4095, 0.7816, 0.7751], ["O", 0.5547, 0.2394, 0.8115], ["O", 0.8738, 0.6082, 0.8712], ["O", 0.3886, 0.3596, 0.916], ["O", 0.6698, 0.8468, 0.6577], ["N", 0.866, 0.2627, 0.8129], ["O", 0.5536, 0.7168, 0.8055], ["Al", 0.0755, 0.3918, 0.7564], ["Al", 0.4954, 0.8368, 0.6737], ["O", 0.0125, 0.8681, 0.8006], ["O", 0.6792, 0.0555, 0.7641], ["Al", 0.5785, 0.6052, 0.7813], ["Al", 0.1597, 0.0482, 0.8733], ["Zr", 0.2925, 0.6486, 0.8095], ["N", 0.7164, 0.6586, 0.7091], ["Al", 0.4587, 0.3308, 0.6655], ["Al", 0.3783, 0.5409, 0.9358], ["O", 0.5191, 0.4454, 0.798], ["Al", 0.7982, 0.4562, 0.942], ["O", 0.4624, 0.3472, 0.7047], ["O", 0.2428, 0.8808, 0.9536], ["O", 0.5349, 0.0012, 0.6548], ["Al", 0.3767, 0.8386, 0.9407], ["O", 0.0202, 0.8235, 0.7], ["O", 0.034, 0.285, 0.706], ["N", 0.3687, 0.0595, 0.6973], ["Al", 0.7372, 0.5095, 0.8443], ["N", 0.4977, 0.5081, 0.6529], ["O", 0.2348, 0.9462, 0.7508], ["Al", 0.6377, 0.6672, 0.6732], ["N", 0.3385, 0.6925, 0.6531], ["O", 0.8148, 0.0215, 0.7068], ["O", 0.8842, 0.4006, 0.9137], ["O", 0.4711, 0.4812, 0.9626], ["Al", 0.8933, 0.0828, 0.8902], ["O", 0.0366, 0.5051, 0.6571], ["O", 0.9296, 0.9372, 0.7445], ["Al", 0.3523, 0.537, 0.6645], ["O", 0.6694, 0.4143, 0.7481], ["Zr", 0.8515, 0.8032, 0.943], ["N", 0.5661, 0.4948, 0.8563], ["Al", 0.0649, 0.901, 0.7359], ["Al", 0.7009, 0.9989, 0.947], ["Al", 0.5509, 0.1362, 0.6812], ["O", 0.8345, 0.166, 0.9592], ["O", 0.351, 0.6722, 0.9562], ["O", 0.7334, 0.9799, 0.9097], ["Al", 0.6051, 0.8792, 0.7816], ["O", 0.237, 0.5081, 0.742], ["Al", 0.9981, 0.1245, 0.7255], ["N", 0.207, 0.7123, 0.7104], ["O", 0.5334, 0.9753, 0.9587], ["N", 0.1532, 0.1, 0.7161], ["O", 0.8449, 0.1652, 0.8645], ["O", 0.9942, 0.7137, 0.752], ["O", 0.5278, 0.6282, 0.9118], ["O", 0.4737, 0.6541, 0.6925], ["Al", 0.9065, 0.4665, 0.8778], ["O", 0.4915, 0.5435, 0.7481], ["O", 0.6466, 0.3339, 0.9633], ["Al", 0.8687, 0.6713, 0.69], ["Al", 0.5564, 0.6533, 0.843], ["Al", 0.8401, 0.1357, 0.7848], ["Al", 0.5558, 0.324, 0.7797], ["Al", 0.9898, 0.2767, 0.8431], ["O", 0.4113, 0.2006, 0.7589], ["N", 0.547, 0.0499, 0.8519], ["O", 0.1575, 0.8197, 0.6531], ["O", 0.1522, 0.2897, 0.8532], ["O", 0.7973, 0.6714, 0.6551], ["N", 0.2988, 0.1845, 0.6515], ["Al", 0.9694, 0.3236, 0.9392], ["Al", 0.8463, 0.8463, 0.8059], ["O", 0.1903, 0.3848, 0.6539], ["O", 0.626, 0.8062, 0.7488], ["N", 0.0459, 0.4651, 0.8543], ["N", 0.351, 0.5403, 0.8384], ["O", 0.8804, 0.1826, 0.6531], ["Al", 0.2742, 0.0661, 0.7828], ["Al", 0.5855, 0.4898, 0.7262], ["O", 0.7822, 0.7462, 0.8384], ["O", 0.752, 0.3602, 0.8565], ["O", 0.0097, 0.2212, 0.9129], ["O", 0.191, 0.1089, 0.9107], ["Al", 0.6709, 0.0431, 0.7245], ["Al", 0.8379, 0.0148, 0.669], ["Al", 0.7858, 0.3737, 0.7256], ["O", 0.7631, 0.7071, 0.7768], ["O", 0.3314, 0.1689, 0.8557], ["Al", 0.9661, 0.6967, 0.7901], ["O", 0.3051, 0.9817, 0.8122], ["O", 0.8423, 0.6279, 0.96], ["O", 0.8478, 0.5352, 0.81], ["Al", 0.6431, 0.7979, 0.8998], ["O", 0.3179, 0.7798, 0.8438], ["O", 0.65, 0.4469, 0.9191], ["Al", 0.5461, 0.485, 0.8961], ["Al", 0.9727, 0.4687, 0.8152], ["Al", 0.719, 0.1938, 0.8439], ["O", 0.9837, 0.2048, 0.7599], ["Al", 0.4674, 0.8787, 0.8679], ["Al", 0.0249, 0.3379, 0.6713], ["Zr", 0.1709, 0.0139, 0.676], ["O", 0.2485, 0.1966, 0.8001], ["O", 0.3554, 0.1771, 0.9597], ["O", 0.9755, 0.005, 0.8714], ["O", 0.5906, 0.2851, 0.6555], ["Al", 0.1945, 0.28, 0.919], ["Zr", 0.3492, 0.3356, 0.8306], ["N", 0.691, 0.205, 0.7086], ["N", 0.0318, 0.965, 0.9582], ["Al", 0.1877, 0.8322, 0.8345], ["N", 0.1081, 0.8703, 0.8642], ["O", 0.1639, 0.3491, 0.9555], ["O", 0.9764, 0.9945, 0.6547], ["O", 0.4236, 0.8408, 0.905]]}, "structure_after_r2scan": {"lattice_angstrom": [[9.567, 5.524, 0.0], [-9.567, 5.524, 0.0], [0.0, 0.0, 45.721]], "sites_fractional": [["Ga", 0.0003, 0.5025, 0.6156], ["Ga", 0.1641, 0.8347, 0.6132], ["Ga", 0.995, 0.0032, 0.614], ["Ga", 0.1701, 0.3378, 0.6137], ["Ga", 0.3293, 0.6743, 0.6122], ["Ga", 0.3243, 0.1683, 0.6129], ["Ga", 0.4987, 0.5032, 0.6118], ["Ga", 0.6624, 0.8356, 0.6125], ["Ga", 0.5004, 0.0037, 0.6147], ["Ga", 0.6536, 0.3288, 0.6163], ["Ga", 0.8289, 0.67, 0.6157], ["Ga", 0.8356, 0.1737, 0.6129], ["N", 0.1596, 0.6673, 0.5988], ["N", 0.3332, 0.0021, 0.6002], ["N", 0.1562, 0.1678, 0.5983], ["N", 0.332, 0.5058, 0.5987], ["N", 0.4998, 0.8387, 0.5991], ["N", 0.4967, 0.3349, 0.5986], ["N", 0.6667, 0.6722, 0.5993], ["N", 0.828, 0.0021, 0.5999], ["N", 0.6669, 0.1712, 0.6008], ["N", 0.8279, 0.4989, 0.6034], ["N", 0.9958, 0.8355, 0.6005], ["N", 0.0017, 0.3391, 0.5999], ["Ga", 0.1652, 0.6663, 0.5566], ["Ga", 0.3337, 0.0003, 0.5573], ["Ga", 0.1652, 0.167, 0.5564], ["Ga", 0.3329, 0.5003, 0.5566], ["Ga", 0.5001, 0.8343, 0.5566], ["Ga", 0.5, 0.3333, 0.5567], ["Ga", 0.6671, 0.6674, 0.5567], ["Ga", 0.8331, 0.0003, 0.5569], ["Ga", 0.6664, 0.1676, 0.5575], ["Ga", 0.8324, 0.4995, 0.5585], ["Ga", 0.9993, 0.8336, 0.5574], ["Ga", 0.0011, 0.3348, 0.5572], ["N", 0.0, 0.5, 0.5429], ["N", 0.1667, 0.8333, 0.5429], ["N", 0.0, 0.0, 0.5429], ["N", 0.1667, 0.3333, 0.5429], ["N", 0.3333, 0.6667, 0.5429], ["N", 0.3333, 0.1667, 0.5429], ["N", 0.5, 0.5, 0.5429], ["N", 0.6667, 0.8333, 0.5429], ["N", 0.5, 0.0, 0.5429], ["N", 0.6667, 0.3333, 0.5429], ["N", 0.8333, 0.6667, 0.5429], ["N", 0.8333, 0.1667, 0.5429], ["Ga", 0.0, 0.5, 0.5001], ["Ga", 0.1667, 0.8333, 0.5001], ["Ga", 0.0, 0.0, 0.5001], ["Ga", 0.1667, 0.3333, 0.5001], ["Ga", 0.3333, 0.6667, 0.5001], ["Ga", 0.3333, 0.1667, 0.5001], ["Ga", 0.5, 0.5, 0.5001], ["Ga", 0.6667, 0.8333, 0.5001], ["Ga", 0.5, 0.0, 0.5001], ["Ga", 0.6667, 0.3333, 0.5001], ["Ga", 0.8333, 0.6667, 0.5001], ["Ga", 0.8333, 0.1667, 0.5001], ["N", 0.1667, 0.6667, 0.4861], ["N", 0.3333, 1.0, 0.4861], ["N", 0.1667, 0.1667, 0.4861], ["N", 0.3333, 0.5, 0.4861], ["N", 0.5, 0.8333, 0.4861], ["N", 0.5, 0.3333, 0.4861], ["N", 0.6667, 0.6667, 0.4861], ["N", 0.8333, 1.0, 0.4861], ["N", 0.6667, 0.1667, 0.4861], ["N", 0.8333, 0.5, 0.4861], ["N", 0.0, 0.8333, 0.4861], ["N", 1.0, 0.3333, 0.4861], ["Ga", 0.1667, 0.6667, 0.4433], ["Ga", 0.3333, 1.0, 0.4433], ["Ga", 0.1667, 0.1667, 0.4433], ["Ga", 0.3333, 0.5, 0.4433], ["Ga", 0.5, 0.8333, 0.4433], ["Ga", 0.5, 0.3333, 0.4433], ["Ga", 0.6667, 0.6667, 0.4433], ["Ga", 0.8333, 1.0, 0.4433], ["Ga", 0.6667, 0.1667, 0.4433], ["Ga", 0.8333, 0.5, 0.4433], ["Ga", 0.0, 0.8333, 0.4433], ["Ga", 1.0, 0.3333, 0.4433], ["N", 0.0, 0.5, 0.4293], ["N", 0.1667, 0.8333, 0.4293], ["N", 0.0, 0.0, 0.4293], ["N", 0.1667, 0.3333, 0.4293], ["N", 0.3333, 0.6667, 0.4293], ["N", 0.3333, 0.1667, 0.4293], ["N", 0.5, 0.5, 0.4293], ["N", 0.6667, 0.8333, 0.4293], ["N", 0.5, 0.0, 0.4293], ["N", 0.6667, 0.3333, 0.4293], ["N", 0.8333, 0.6667, 0.4293], ["N", 0.8333, 0.1667, 0.4293], ["Ga", 0.0, 0.5, 0.3865], ["Ga", 0.1667, 0.8333, 0.3865], ["Ga", 0.0, 0.0, 0.3865], ["Ga", 0.1667, 0.3333, 0.3865], ["Ga", 0.3333, 0.6667, 0.3865], ["Ga", 0.3333, 0.1667, 0.3865], ["Ga", 0.5, 0.5, 0.3865], ["Ga", 0.6667, 0.8333, 0.3865], ["Ga", 0.5, 0.0, 0.3865], ["Ga", 0.6667, 0.3333, 0.3865], ["Ga", 0.8333, 0.6667, 0.3865], ["Ga", 0.8333, 0.1667, 0.3865], ["N", 0.1667, 0.6667, 0.3725], ["N", 0.3333, 1.0, 0.3725], ["N", 0.1667, 0.1667, 0.3725], ["N", 0.3333, 0.5, 0.3725], ["N", 0.5, 0.8333, 0.3725], ["N", 0.5, 0.3333, 0.3725], ["N", 0.6667, 0.6667, 0.3725], ["N", 0.8333, 1.0, 0.3725], ["N", 0.6667, 0.1667, 0.3725], ["N", 0.8333, 0.5, 0.3725], ["N", 0.0, 0.8333, 0.3725], ["N", 1.0, 0.3333, 0.3725], ["H", 0.3333, 1.0, 0.3501], ["H", 0.1667, 0.1667, 0.3501], ["H", 0.3333, 0.5, 0.3501], ["H", 0.5, 0.8333, 0.3501], ["H", 0.6667, 0.6667, 0.3501], ["H", 0.6667, 0.1667, 0.3501], ["H", 0.8333, 0.5, 0.3501], ["H", 0.0, 0.8333, 0.3501], ["H", 1.0, 0.3333, 0.3501], ["Ga", 0.9981, 0.4926, 0.9997], ["Ga", 0.1728, 0.8354, 0.9965], ["Ga", 0.0045, 0.9955, 0.9982], ["Ga", 0.1751, 0.3334, 0.9969], ["Ga", 0.3367, 0.6638, 0.9985], ["Ga", 0.3391, 0.1673, 0.0009], ["Ga", 0.5014, 0.5002, 0.0023], ["Ga", 0.6723, 0.8289, 0.0004], ["Ga", 0.5053, 0.9957, 0.9997], ["Ga", 0.6652, 0.3284, 0.0026], ["Ga", 0.8373, 0.6563, 0.0016], ["Ga", 0.8378, 0.1659, 0.0007], ["N", 0.168, 0.6657, 0.0111], ["N", 0.3382, 0.9979, 0.0131], ["N", 0.1702, 0.166, 0.0129], ["N", 0.3327, 0.4996, 0.0142], ["N", 0.5023, 0.8282, 0.014], ["N", 0.5003, 0.3321, 0.0157], ["N", 0.6726, 0.6629, 0.0148], ["N", 0.8402, 0.0004, 0.0142], ["N", 0.6685, 0.1621, 0.0143], ["N", 0.8345, 0.4924, 0.0157], ["N", 0.0049, 0.8268, 0.0137], ["N", 0.0072, 0.3305, 0.0132], ["Ga", 0.1669, 0.6673, 0.0554], ["Ga", 0.3337, 0.9993, 0.0562], ["Ga", 0.1665, 0.1671, 0.0559], ["Ga", 0.332, 0.4998, 0.0566], ["Ga", 0.5001, 0.8323, 0.0565], ["Ga", 0.4995, 0.3331, 0.0576], ["Ga", 0.6677, 0.6666, 0.0571], ["Ga", 0.8349, 0.0003, 0.0565], ["Ga", 0.6667, 0.1655, 0.057], ["Ga", 0.8337, 0.4995, 0.0576], ["Ga", 0.0013, 0.8329, 0.0563], ["Ga", 0.0016, 0.3329, 0.0561], ["N", 0.0, 0.5, 0.0708], ["N", 0.1667, 0.8333, 0.0708], ["N", 0.0, 0.0, 0.0708], ["N", 0.1667, 0.3333, 0.0708], ["N", 0.3333, 0.6667, 0.0708], ["N", 0.3333, 0.1667, 0.0708], ["N", 0.5, 0.5, 0.0708], ["N", 0.6667, 0.8333, 0.0708], ["N", 0.5, 0.0, 0.0708], ["N", 0.6667, 0.3333, 0.0708], ["N", 0.8333, 0.6667, 0.0708], ["N", 0.8333, 0.1667, 0.0708], ["Ga", 0.0, 0.5, 0.1136], ["Ga", 0.1667, 0.8333, 0.1136], ["Ga", 0.0, 0.0, 0.1136], ["Ga", 0.1667, 0.3333, 0.1136], ["Ga", 0.3333, 0.6667, 0.1136], ["Ga", 0.3333, 0.1667, 0.1136], ["Ga", 0.5, 0.5, 0.1136], ["Ga", 0.6667, 0.8333, 0.1136], ["Ga", 0.5, 0.0, 0.1136], ["Ga", 0.6667, 0.3333, 0.1136], ["Ga", 0.8333, 0.6667, 0.1136], ["Ga", 0.8333, 0.1667, 0.1136], ["N", 0.1667, 0.6667, 0.1276], ["N", 0.3333, 1.0, 0.1276], ["N", 0.1667, 0.1667, 0.1276], ["N", 0.3333, 0.5, 0.1276], ["N", 0.5, 0.8333, 0.1276], ["N", 0.5, 0.3333, 0.1276], ["N", 0.6667, 0.6667, 0.1276], ["N", 0.8333, 1.0, 0.1276], ["N", 0.6667, 0.1667, 0.1276], ["N", 0.8333, 0.5, 0.1276], ["N", 0.0, 0.8333, 0.1276], ["N", 1.0, 0.3333, 0.1276], ["Ga", 0.1667, 0.6667, 0.1704], ["Ga", 0.3333, 1.0, 0.1704], ["Ga", 0.1667, 0.1667, 0.1704], ["Ga", 0.3333, 0.5, 0.1704], ["Ga", 0.5, 0.8333, 0.1704], ["Ga", 0.5, 0.3333, 0.1704], ["Ga", 0.6667, 0.6667, 0.1704], ["Ga", 0.8333, 1.0, 0.1704], ["Ga", 0.6667, 0.1667, 0.1704], ["Ga", 0.8333, 0.5, 0.1704], ["Ga", 0.0, 0.8333, 0.1704], ["Ga", 1.0, 0.3333, 0.1704], ["N", 0.0, 0.5, 0.1844], ["N", 0.1667, 0.8333, 0.1844], ["N", 0.0, 0.0, 0.1844], ["N", 0.1667, 0.3333, 0.1844], ["N", 0.3333, 0.6667, 0.1844], ["N", 0.3333, 0.1667, 0.1844], ["N", 0.5, 0.5, 0.1844], ["N", 0.6667, 0.8333, 0.1844], ["N", 0.5, 0.0, 0.1844], ["N", 0.6667, 0.3333, 0.1844], ["N", 0.8333, 0.6667, 0.1844], ["N", 0.8333, 0.1667, 0.1844], ["Ga", 0.0, 0.5, 0.2272], ["Ga", 0.1667, 0.8333, 0.2272], ["Ga", 0.0, 0.0, 0.2272], ["Ga", 0.1667, 0.3333, 0.2272], ["Ga", 0.3333, 0.6667, 0.2272], ["Ga", 0.3333, 0.1667, 0.2272], ["Ga", 0.5, 0.5, 0.2272], ["Ga", 0.6667, 0.8333, 0.2272], ["Ga", 0.5, 0.0, 0.2272], ["Ga", 0.6667, 0.3333, 0.2272], ["Ga", 0.8333, 0.6667, 0.2272], ["Ga", 0.8333, 0.1667, 0.2272], ["N", 0.1667, 0.6667, 0.2412], ["N", 0.3333, 1.0, 0.2412], ["N", 0.1667, 0.1667, 0.2412], ["N", 0.3333, 0.5, 0.2412], ["N", 0.5, 0.8333, 0.2412], ["N", 0.5, 0.3333, 0.2412], ["N", 0.6667, 0.6667, 0.2412], ["N", 0.8333, 1.0, 0.2412], ["N", 0.6667, 0.1667, 0.2412], ["N", 0.8333, 0.5, 0.2412], ["N", 0.0, 0.8333, 0.2412], ["N", 1.0, 0.3333, 0.2412], ["H", 0.3333, 1.0, 0.2635], ["H", 0.1667, 0.1667, 0.2635], ["H", 0.3333, 0.5, 0.2635], ["H", 0.5, 0.8333, 0.2635], ["H", 0.6667, 0.6667, 0.2635], ["H", 0.6667, 0.1667, 0.2635], ["H", 0.8333, 0.5, 0.2635], ["H", 0.0, 0.8333, 0.2635], ["H", 1.0, 0.3333, 0.2635], ["Al", 0.2006, 0.0259, 0.9432], ["Al", 0.1717, 0.6822, 0.6705], ["O", 0.7872, 0.775, 0.8996], ["Al", 0.4938, 0.3461, 0.9453], ["Al", 0.3215, 0.903, 0.7204], ["O", 0.2304, 0.4598, 0.9047], ["O", 0.7708, 0.9605, 0.7995], ["O", 0.9427, 0.4465, 0.9616], ["O", 0.878, 0.5308, 0.7034], ["Al", 0.4229, 0.1039, 0.8362], ["N", 0.7038, 0.844, 0.9602], ["Zr", 0.3963, 0.68, 0.7342], ["O", 0.5613, 0.7919, 0.8644], ["N", 0.4863, 0.8962, 0.7123], ["O", 0.0891, 0.6773, 0.8089], ["Al", 0.3376, 0.1778, 0.723], ["Al", 0.9011, 0.7892, 0.8678], ["O", 0.0992, 0.4631, 0.7945], ["Al", 0.1984, 0.4683, 0.8669], ["Al", 0.0269, 0.6113, 0.729], ["Al", 0.7598, 0.785, 0.7409], ["O", 0.9412, 0.4399, 0.7463], ["O", 0.3979, 0.7828, 0.7745], ["O", 0.5321, 0.236, 0.8118], ["O", 0.8569, 0.6029, 0.8703], ["O", 0.3807, 0.3576, 0.9164], ["O", 0.6638, 0.8458, 0.6577], ["N", 0.8495, 0.258, 0.8135], ["O", 0.5376, 0.7131, 0.8051], ["Al", 0.0639, 0.3894, 0.758], ["Al", 0.4883, 0.8356, 0.6742], ["O", 0.9958, 0.8601, 0.8021], ["O", 0.6672, 0.0524, 0.7641], ["Al", 0.5662, 0.6048, 0.7809], ["Al", 0.1459, 0.0427, 0.8735], ["Zr", 0.2796, 0.6441, 0.8089], ["N", 0.7095, 0.6586, 0.7094], ["Al", 0.4513, 0.3292, 0.6657], ["Al", 0.363, 0.5279, 0.9371], ["O", 0.5073, 0.446, 0.7978], ["Al", 0.786, 0.4594, 0.9414], ["O", 0.4561, 0.3457, 0.7046], ["O", 0.2351, 0.8784, 0.9542], ["O", 0.5289, 0.0, 0.6551], ["Al", 0.365, 0.8323, 0.9406], ["O", 0.0137, 0.8236, 0.7003], ["O", 0.0273, 0.2829, 0.7061], ["N", 0.3604, 0.0577, 0.6976], ["Al", 0.7179, 0.5005, 0.844], ["N", 0.4922, 0.5075, 0.6531], ["O", 0.2262, 0.9442, 0.751], ["Al", 0.6311, 0.6664, 0.6736], ["N", 0.332, 0.692, 0.6533], ["O", 0.8057, 0.0195, 0.7072], ["O", 0.8624, 0.3958, 0.9131], ["O", 0.4749, 0.4837, 0.963], ["Al", 0.8832, 0.0815, 0.8907], ["O", 0.0307, 0.5039, 0.6573], ["O", 0.9214, 0.9359, 0.7447], ["Al", 0.3467, 0.5369, 0.6646], ["O", 0.6611, 0.4137, 0.7485], ["Zr", 0.8449, 0.8048, 0.9423], ["N", 0.5499, 0.4901, 0.8564], ["Al", 0.0567, 0.8996, 0.7363], ["Al", 0.6882, 0.9921, 0.9469], ["Al", 0.5432, 0.1347, 0.6816], ["O", 0.8177, 0.1618, 0.9592], ["O", 0.3424, 0.6685, 0.9566], ["O", 0.7217, 0.9739, 0.9098], ["Al", 0.5913, 0.877, 0.7817], ["O", 0.2277, 0.5086, 0.745], ["Al", 0.9893, 0.1229, 0.7261], ["N", 0.2002, 0.709, 0.7109], ["O", 0.5223, 0.9679, 0.959], ["N", 0.1454, 0.099, 0.7164], ["O", 0.8333, 0.1652, 0.8659], ["O", 0.9836, 0.7124, 0.7521], ["O", 0.514, 0.6253, 0.9125], ["O", 0.4666, 0.6533, 0.6926], ["Al", 0.8897, 0.4623, 0.8771], ["O", 0.4813, 0.5404, 0.7475], ["O", 0.6407, 0.3348, 0.9632], ["Al", 0.8622, 0.6712, 0.6905], ["Al", 0.542, 0.649, 0.8425], ["Al", 0.8266, 0.1326, 0.7853], ["Al", 0.545, 0.325, 0.78], ["Al", 0.9752, 0.2738, 0.8431], ["O", 0.4042, 0.1992, 0.7587], ["N", 0.5325, 0.0455, 0.8523], ["O", 0.1513, 0.8182, 0.6534], ["O", 0.1372, 0.2855, 0.853], ["O", 0.7915, 0.671, 0.6554], ["N", 0.2907, 0.1846, 0.6515], ["Al", 0.9354, 0.315, 0.937], ["Al", 0.8319, 0.8435, 0.8066], ["O", 0.1847, 0.3851, 0.6543], ["O", 0.6151, 0.801, 0.7496], ["N", 0.0305, 0.4609, 0.8547], ["N", 0.3367, 0.5358, 0.8379], ["O", 0.8754, 0.1819, 0.6533], ["Al", 0.2698, 0.0664, 0.7828], ["Al", 0.5777, 0.4882, 0.7262], ["O", 0.7645, 0.7442, 0.8388], ["O", 0.7341, 0.3531, 0.8566], ["O", 0.997, 0.2188, 0.9151], ["O", 0.1807, 0.1075, 0.9109], ["Al", 0.6617, 0.0432, 0.7246], ["Al", 0.8317, 0.0147, 0.6695], ["Al", 0.7771, 0.3724, 0.7259], ["O", 0.7526, 0.7041, 0.7771], ["O", 0.3154, 0.1637, 0.8559], ["Al", 0.9452, 0.6899, 0.79], ["O", 0.2893, 0.9766, 0.8126], ["O", 0.8373, 0.6299, 0.9599], ["O", 0.8283, 0.5276, 0.8098], ["Al", 0.6296, 0.792, 0.899], ["O", 0.302, 0.7737, 0.8431], ["O", 0.6412, 0.4492, 0.919], ["Al", 0.5341, 0.4845, 0.8962], ["Al", 0.9588, 0.467, 0.8156], ["Al", 0.7049, 0.1873, 0.8446], ["O", 0.9708, 0.202, 0.7603], ["Al", 0.4509, 0.8725, 0.8674], ["Al", 0.0183, 0.3373, 0.6717], ["Zr", 0.165, 0.0147, 0.6765], ["O", 0.2371, 0.1931, 0.7995], ["O", 0.3508, 0.1747, 0.9597], ["O", 0.9637, 0.0029, 0.8722], ["O", 0.5831, 0.2836, 0.6555], ["Al", 0.1854, 0.2787, 0.9189], ["Zr", 0.3357, 0.3314, 0.8305], ["N", 0.6829, 0.2045, 0.7087], ["N", 0.0265, 0.9628, 0.9587], ["Al", 0.1691, 0.8259, 0.8341], ["N", 0.0939, 0.8636, 0.8651], ["O", 0.1928, 0.3587, 0.9559], ["O", 0.9691, 0.9932, 0.6549], ["O", 0.4096, 0.8385, 0.9048]]}, "definitions": "The barrier for holes is the channel's valence edge less the insulator's, and that for electrons is the insulator's conduction edge less the channel's. By our own rule, the glass's valence edge passes over one filled level for every 20 anions, which in oxides usually puts it 0.2 to 0.7 eV under the highest, and with nitrogen can put it further. Its conduction edge passes over up to as many empty levels that are spread over fewer than ten atoms.", "run_times": ["r²SCAN and HSE06 on the channel's crystal (4 atoms): 11 s on 16 vCPUs (Intel Xeon).", "melt, quench and vibrations of the glass with PET-MAD, 6 runs (123 atoms): 1,452 to 2,868 s each on 4 vCPUs (AMD EPYC, Intel Xeon).", "r²SCAN relaxation of the glass in the DFT code, 6 runs (123 atoms): 143 to 448 s each on 16 vCPUs (AMD EPYC, Intel Xeon).", "levels of the glass in the DFT code, once with HSE06 and twice with dielectric-dependent PBE0, 6 runs (123 atoms): 158 to 233 s each on 16 vCPUs (AMD EPYC, Intel Xeon).", "melt and quench of the insulator on the channel with PET-MAD, 10 runs (306 atoms): 778 to 1,897 s each on 16 vCPUs (AMD EPYC, Intel Xeon).", "r²SCAN relaxation of the stack in the DFT code, 10 runs (396 atoms): 290 to 830 s each on 16 vCPUs (AMD EPYC)."]}